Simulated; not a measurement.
{"formula": "Sc4RhZnGa2", "space_group": "R-3m", "property": "optical response and colour of a metal", "method": {"name": "r²SCAN", "program": "dft", "known_error": "In our tests on 21 metals, its reflectance near 633 nm missed the measured one by 4 percentage points in the median, but by 19 to 28 in copper, TiN and AuAl₂, and in an earlier test by 38 in VN."}, "notes": ["The spectrum is that of independent particles, without local fields or spin–orbit coupling. The free electrons' damping isn't calculated, but taken as 0.1 eV. The transitions between bands are smeared by 0.1 eV, and their lifetimes, which would smooth peaks and dips, are left out.", "A reflectance is a flat surface's at normal incidence, and the colour is that of its mirror reflection in daylight. They and ε are means over polarisations. The film is free-standing and has that mean ε, and the sunlight is AM1.5G. The sphere is far smaller than the wavelength, and a value for a range is a mean over photon energy. The dip is the lowest clear local minimum from 390 to 750 nm, and its place is only rough.", "The lowest plasmon is taken as the first energy at which ε₁ rises through zero with an ε₂ under 2, or under 5 if that zero is sharp. The strongest peak of energy loss can lie far higher. Over 8 eV ε₁ often grazes zero, so the plasmon can be many eV wide, and another zero could have counted. Its energy hasn't been tested against measurement."], "structure": {"cell": {"a": 4.681, "c": 22.827}, "sites": [["Sc", "6c", 0, 0, 0.1221], ["Sc", "6c", 0, 0, 0.3728], ["Rh", "3a", 0, 0, 0], ["Zn", "3b", 0, 0, 0.5], ["Ga", "6c", 0, 0, 0.2479]], "relaxed_in": "r²SCAN", "starting_structure": "a calculated one from the Alexandria database"}, "values": {"unscreened_plasma_energy_of_free_electrons_eV": 3.59, "least_unscreened_plasma_energy_over_polarisations_eV": 3.51, "polarisation_of_plasmon_and_onset": "none, as they are those of the mean ε", "lowest_plasmon_eV": 13.57, "interband_onset_eV": null, "reflectance_percent": {"450 nm": 43, "550 nm": 46, "633 nm": 46, "650 nm": 46}, "permittivity_at_633_nm": {"ε1": 3.0, "ε2": 15}, "dip_in_reflectance": {"wavelength_nm": 460, "reflectance_percent": 43}, "interband_ε2": {"0.5 eV": 59, "0.75 eV": 34, "1 eV": 24, "1.25 eV": 20, "1.5 eV": 16, "2 eV": 15, "3 eV": 14, "5 eV": 8.7}, "colour_CIELAB": {"L*": 73, "a*": -1, "b*": 3, "C*": 3}, "sunlight_absorbed_by_an_opaque_piece_percent": 47, "daylight_through_a_10_nm_film_percent": 30, "width_of_hyperbolic_range_eV": 0.0, "absorption_of_a_small_sphere_in_water_um2_per_um3": {"400 to 700 nm": 15, "700 to 1350 nm": 7.5}, "mean_interband_ε2_from_800_to_2500_nm": 28}, "ground_state": {"method": "r²SCAN", "program": "dft", "energy_above_hull_meV_per_atom": 28, "magnetic_order": "none"}, "notes_on_the_results": {"notes": ["The free electrons' plasma energy is 3.59 eV (3.5 across c and 3.7 along c). The mean ε₁ first rises through zero at 1.52 eV, but with an ε₂ of 16 that is too damped to count as a plasmon. The lowest zero that is sharp, or has little loss, is the plasmon at 13.57 eV.", "The mean ε₂ of the transitions between bands is already over 1 at 0.3 eV, the lowest energy that is looked at, so no onset is given. A clear window, in which it stays under 1 just above the plasmon, is looked for only where the plasmon lies under 5 eV.", "The absorption of a small sphere of it in water has no strong, clear peak between 0.5 and 5 eV, but rises to 62 μm² per μm³ by 5 eV. The sphere's plasmon needs ε₁ near −3.5 and a small ε₂.", "From 4.10 eV to 4.26 eV, ε₁ is negative for one polarisation and positive for another, and that is the widest of several such stretches. But to count as hyperbolic it has to be larger in size than ε₂ in both, and no such range is 0.05 eV wide. Within that stretch it comes nearest at 4.18 eV, where ε is 0.20 + 12i across c and −0.20 + 13i along c."]}, "run_times": {"this_property": ["r²SCAN single point with independent-particle optics (8 atoms, 500 k-points, 118 bands, k·p interpolation between the k-points): 71 s on 4 vCPUs (AMD EPYC)."]}}